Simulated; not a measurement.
{"material": "amorphous SiO₂/largely crystalline HfO₂ with an oxide layer of 50% Po and 50% Zr", "family": "dipole layers between amorphous silica and largely crystalline hafnia", "design": {"dopant": "Zr", "codopant": "Po", "share": 50}, "added_cations_1e14_per_cm2": {"Po": 3.63, "Zr": 3.63}, "method": "Learned potentials made this structure. NEP89 quenched the two films, and PET-MAD relaxed them, and then, with every mass set to 25 u, melted the middle of the stack at 5000 K, held it at 3200 K for 4.5 ps, cooled it to 1400 K in 9 ps and then to 100 K, and relaxed it. r²SCAN at 500 eV (PAW, Γ point, dipole correction) then relaxed it for up to 12 steps, towards 0.12 eV/Å. Atoms tagged 0 stayed where the potentials put them, and those tagged 2 moved as one body. The undoped stacks' and crystalline oxides' values were calculated beforehand in the DFT code, with the same PAW files. A threshold shift is the vacuum step of a blank, which is the same stack with a layer of HfO₂, less this stack's.", "check_against_measurements": "This method missed its check: for six elements, differences between mean shifts were 0.32 V off, where 0.25 was allowed and predicting no change gives 0.44. That supports a large change's direction, and not its size. The other quantities are unchecked. No measured shift was compared for Po. No measured shift was compared for Zr.", "limits": "There is no silicon channel, gate metal or fixed charge, and the layer was put at the interface by hand. The potentials have no explicit long-range electrostatics. PET-MAD's energies favour large dipoles more than r²SCAN's do, so it probably exaggerates differences between layers. The slab's free faces can set its gap. The melt's height is fixed by an assumed volume for each oxide, which the added thickness mostly repeats.", "note": "This is one small glass. Its step scatters from glass to glass by 0.6 to 1.2 V, depending on the layer, so only the mean of many is a prediction. A state's shares are as the DFT code divides it among the atoms, and another division would give other shares.", "zero_of_the_shifts": "The blank only adds HfO₂ to HfO₂, which should shift nothing, yet its vacuum step lies 0.26 ± 0.05 V from that of the stack with no layer, for an unknown cause. So the zero of these shifts is unsure by about that much, and those from the blank were mostly more negative than the measured ones.", "threshold_shift_of_all_cells_V": {"mean": -0.656, "standard_error": 0.065, "cells": 125, "mean_from_the_stack_with_no_layer": -0.385}, "r2SCAN": {"vacuum_step_hafnia_less_silica_eV": 0.171, "slab_gap_eV": 1.975, "highest_filled_state_shares": {"O": 0.95, "Si": 0.0, "Hf": 0.04, "Po": 0.0, "Zr": 0.0}, "lowest_empty_state_shares": {"O": 0.46, "Si": 0.05, "Hf": 0.0, "Po": 0.49, "Zr": 0.01}, "threshold_shift_V": -0.939, "largest_force_left_eV_per_angstrom": 0.088, "dopants": {"Po": {"effective_coordination_number": 3.49, "oxygen_bond_angstrom": 2.051, "share_of_its_oxygens_on_Si": 0.6, "share_of_its_oxygens_on_Hf": 0.33}, "Zr": {"effective_coordination_number": 4.92, "oxygen_bond_angstrom": 2.064, "share_of_its_oxygens_on_Si": 0.43, "share_of_its_oxygens_on_Hf": 0.48}}, "Si_O_Si_bridges": 39, "oxygens_on_one_Si": 18, "O_O_bonds": 0}, "structure_from_the_learned_potentials": {"cell_angstrom": [10.5, 10.5, 30.0], "elements": "O Si Si O O Si Si O O Si O O O O O O Si Si O O O O O Si O O O O O Si O O Si Si Si O O O O O Si O Si O O Si O Si O O O O O O Si Si Si O Si O Si O O O O O Si Si Si O O O O O Hf O O O O O Hf O Hf O Hf O O O O Hf O O O O O Hf O Hf Hf O Hf O O Hf Hf O O O O Hf O O Hf O O Hf Hf O Hf Hf O Hf Hf O O O Hf O O O O Hf O Hf O O Hf Hf O O O O O O Po O O Zr Po O O O O Po O O O O Zr O O Zr Zr O Po O O O", "tags": "100010010110110111110011000011111010011100101100100110011100101100100111222212212121221211222221122221211212112212211212111111212112211222111111111111111111111111111111", "positions_angstrom": [[2.292, 9.316, 13.194], [0.858, 0.258, 6.815], [0.683, 7.931, 6.467], [0.767, 7.976, 8.098], [4.46, 5.396, 12.987], [5.648, 7.048, 6.722], [1.409, 3.101, 6.88], [6.131, 6.208, 11.109], [6.904, 7.275, 5.67], [5.696, 1.768, 12.983], [1.835, 3.328, 11.561], [8.52, 2.298, 8.343], [6.141, 1.15, 14.388], [4.905, 8.273, 16.914], [2.857, 6.079, 8.187], [5.666, 0.513, 11.919], [2.312, 8.351, 14.528], [3.278, 5.564, 14.09], [8.153, 5.148, 12.298], [2.116, 8.382, 9.951], [10.346, 3.455, 6.622], [1.143, 9.414, 5.933], [0.94, 0.57, 11.56], [9.232, 8.974, 11.399], [4.306, 6.373, 6.066], [8.108, 4.556, 7.121], [7.948, 8.412, 7.754], [8.141, 2.042, 5.87], [8.11, 10.082, 11.66], [8.089, 2.855, 9.778], [9.603, 3.147, 10.438], [4.176, 2.38, 12.8], [6.522, 7.896, 16.978], [8.178, 8.204, 6.134], [6.837, 0.178, 10.878], [1.36, 10.481, 8.338], [1.685, 6.778, 5.939], [3.132, 1.706, 10.362], [6.389, 9.586, 9.752], [1.15, 5.88, 10.273], [8.206, 0.493, 6.423], [6.148, 6.028, 7.87], [4.68, 5.56, 11.393], [6.993, 0.261, 7.518], [10.267, 9.038, 12.609], [0.924, 10.148, 12.877], [1.627, 2.932, 8.467], [8.802, 3.104, 6.946], [8.505, 7.546, 11.484], [5.395, 8.51, 7.451], [6.852, 3.969, 9.372], [1.817, 5.382, 13.345], [3.669, 6.568, 10.671], [9.749, 0.4, 6.937], [2.838, 5.842, 6.593], [3.51, 2.855, 11.4], [7.734, 6.192, 11.101], [7.053, 9.205, 16.083], [6.639, 9.308, 8.187], [1.596, 1.596, 6.247], [7.946, 3.864, 13.345], [2.412, 4.269, 6.307], [2.63, 9.349, 15.754], [7.286, 1.61, 10.352], [9.667, 7.594, 5.944], [8.064, 9.692, 5.428], [2.417, 6.745, 9.673], [0.899, 9.18, 9.188], [7.376, 5.182, 8.438], [8.276, 5.973, 9.562], [9.454, 3.208, 13.251], [4.368, 4.075, 10.792], [4.469, 6.674, 22.76], [4.139, 8.423, 24.571], [2.99, 10.174, 24.145], [6.948, 4.924, 24.525], [0.568, 4.822, 20.946], [9.392, 8.427, 24.568], [6.991, 10.177, 22.566], [3.4, 4.496, 15.297], [0.327, 1.424, 23.039], [8.776, 6.768, 18.95], [5.584, 4.923, 23.047], [10.205, 1.025, 16.959], [2.994, 3.173, 24.143], [1.696, 4.929, 24.521], [5.792, 4.93, 20.926], [6.996, 6.668, 22.564], [5.526, 2.914, 18.967], [7.104, 10.228, 20.433], [4.467, 3.174, 22.752], [4.465, 10.176, 22.761], [9.718, 6.677, 22.755], [1.694, 1.424, 24.511], [9.391, 4.929, 24.572], [1.98, 10.232, 20.468], [3.084, 4.832, 20.733], [8.247, 6.674, 24.148], [5.582, 1.426, 23.05], [9.389, 1.42, 24.567], [8.245, 3.175, 24.153], [5.519, 10.412, 19.128], [1.741, 3.178, 22.559], [1.856, 3.192, 20.402], [4.584, 4.799, 19.298], [6.997, 3.174, 22.567], [3.056, 1.491, 20.228], [9.717, 3.178, 22.763], [0.544, 1.489, 20.864], [9.67, 1.478, 19.104], [9.711, 10.174, 22.75], [6.95, 8.424, 24.517], [9.838, 5.003, 19.287], [1.741, 10.171, 22.558], [1.746, 6.673, 22.559], [7.072, 3.089, 20.385], [7.228, 6.728, 20.32], [4.136, 1.428, 24.571], [4.572, 8.584, 19.101], [2.993, 6.673, 24.146], [3.121, 3.611, 18.449], [4.206, 1.431, 18.469], [2.156, 6.68, 20.483], [1.349, 5.677, 16.635], [0.714, 6.62, 19.158], [0.503, 3.232, 18.842], [0.332, 4.928, 23.044], [7.628, 4.081, 14.923], [1.698, 8.426, 24.515], [6.371, 5.349, 18.476], [8.311, 8.428, 20.777], [8.245, 10.173, 24.147], [6.947, 1.428, 24.526], [9.795, 8.489, 19.342], [5.755, 8.349, 20.873], [4.138, 4.92, 24.566], [0.331, 8.428, 23.04], [5.579, 8.425, 23.047], [0.609, 10.305, 18.985], [5.938, 1.444, 21.047], [8.311, 4.88, 20.583], [8.294, 3.074, 18.582], [3.771, 6.645, 19.04], [0.59, 8.538, 20.914], [9.711, 1.818, 15.064], [0.072, 8.5, 17.256], [9.366, 4.95, 17.202], [1.141, 1.955, 10.109], [10.276, 6.827, 16.126], [3.06, 9.986, 18.502], [2.476, 1.635, 17.051], [5.044, 0.917, 16.723], [3.39, 7.148, 14.484], [5.23, 9.996, 15.404], [10.007, 9.318, 9.986], [8.595, 10.174, 18.951], [0.586, 0.481, 14.268], [7.171, 6.579, 16.31], [2.066, 3.774, 16.653], [6.77, 2.959, 12.664], [0.834, 7.731, 14.621], [7.484, 4.65, 16.957], [1.5, 10.387, 17.089], [0.631, 3.128, 15.411], [0.442, 4.846, 11.949], [6.588, 7.954, 18.611], [8.354, 1.496, 20.623], [3.104, 8.532, 20.605]]}, "structure_after_r2SCAN": {"cell_angstrom": [10.5, 10.5, 30.0], "elements": "O Si Si O O Si Si O O Si O O O O O O Si Si O O O O O Si O O O O O Si O O Si Si Si O O O O O Si O Si O O Si O Si O O O O O O Si Si Si O Si O Si O O O O O Si Si Si O O O O O Hf O O O O O Hf O Hf O Hf O O O O Hf O O O O O Hf O Hf Hf O Hf O O Hf Hf O O O O Hf O O Hf O O Hf Hf O Hf Hf O Hf Hf O O O Hf O O O O Hf O Hf O O Hf Hf O O O O O O Po O O Zr Po O O O O Po O O O O Zr O O Zr Zr O Po O O O", "tags": "100010010110110111110011000011111010011100101100100110011100101100100111222212212121221211222221122221211212112212211212111111212112211222111111111111111111111111111111", "positions_angstrom": [[2.304, 9.622, 13.174], [0.858, 0.258, 6.815], [0.683, 7.931, 6.467], [0.767, 7.976, 8.098], [4.542, 5.676, 13.018], [5.648, 7.048, 6.722], [1.409, 3.101, 6.88], [6.197, 6.31, 11.077], [6.904, 7.275, 5.67], [5.784, 1.956, 12.951], [1.838, 3.485, 11.726], [8.52, 2.298, 8.343], [6.34, 1.377, 14.323], [5.039, 8.653, 16.884], [2.857, 6.079, 8.187], [5.67, 0.671, 11.912], [2.392, 8.698, 14.537], [3.374, 5.914, 14.135], [8.248, 5.305, 12.275], [2.109, 8.401, 9.956], [10.346, 3.455, 6.622], [1.143, 9.414, 5.933], [0.834, 0.739, 11.558], [9.261, 9.073, 11.413], [4.306, 6.373, 6.066], [8.108, 4.556, 7.121], [7.948, 8.412, 7.754], [8.141, 2.042, 5.87], [8.056, 10.085, 11.696], [8.107, 2.877, 9.778], [9.598, 3.208, 10.425], [4.24, 2.536, 12.871], [6.668, 8.29, 16.934], [8.178, 8.204, 6.134], [6.821, 0.219, 10.886], [1.36, 10.481, 8.338], [1.685, 6.778, 5.939], [3.085, 1.885, 10.463], [6.384, 9.618, 9.753], [1.221, 5.905, 10.334], [8.206, 0.493, 6.423], [6.148, 6.028, 7.87], [4.732, 5.718, 11.416], [6.993, 0.261, 7.518], [10.28, 9.187, 12.632], [0.879, 10.36, 12.907], [1.627, 2.932, 8.467], [8.802, 3.104, 6.946], [8.623, 7.607, 11.417], [5.395, 8.51, 7.451], [6.852, 3.969, 9.372], [1.922, 5.75, 13.34], [3.747, 6.693, 10.619], [9.749, 0.4, 6.937], [2.838, 5.842, 6.593], [3.506, 3.006, 11.505], [7.797, 6.286, 11.057], [7.178, 9.599, 16.032], [6.639, 9.308, 8.187], [1.596, 1.596, 6.247], [7.99, 4.042, 13.322], [2.412, 4.269, 6.307], [2.751, 9.742, 15.714], [7.347, 1.614, 10.353], [9.667, 7.594, 5.944], [8.064, 9.692, 5.428], [2.451, 6.78, 9.67], [0.899, 9.18, 9.188], [7.376, 5.182, 8.438], [8.298, 5.991, 9.522], [9.495, 3.387, 13.241], [4.359, 4.223, 10.884], [4.609, 7.169, 22.717], [4.279, 8.919, 24.528], [3.13, 10.669, 24.102], [7.088, 5.419, 24.482], [0.702, 5.282, 20.875], [9.532, 8.922, 24.525], [7.13, 10.673, 22.522], [3.46, 4.869, 15.346], [0.466, 1.92, 22.996], [8.958, 7.255, 18.866], [5.723, 5.419, 23.004], [10.374, 1.441, 16.983], [3.133, 3.669, 24.1], [1.835, 5.425, 24.478], [5.939, 5.41, 20.863], [7.136, 7.163, 22.52], [5.716, 3.398, 18.858], [7.248, 10.725, 20.406], [4.606, 3.669, 22.709], [4.605, 10.672, 22.718], [9.858, 7.173, 22.712], [1.834, 1.92, 24.468], [9.531, 5.425, 24.529], [2.163, 10.696, 20.463], [3.237, 5.311, 20.689], [8.386, 7.17, 24.105], [5.721, 1.922, 23.007], [9.529, 1.915, 24.524], [8.385, 3.67, 24.11], [5.68, 10.874, 19.073], [1.881, 3.673, 22.516], [2.015, 3.682, 20.365], [4.73, 5.283, 19.25], [7.136, 3.67, 22.524], [3.206, 1.961, 20.166], [9.857, 3.674, 22.72], [0.69, 2.019, 20.808], [9.833, 1.948, 19.115], [9.851, 10.67, 22.707], [7.09, 8.919, 24.474], [9.977, 5.476, 19.237], [1.881, 10.667, 22.515], [1.885, 7.169, 22.516], [7.216, 3.574, 20.361], [7.395, 7.212, 20.286], [4.275, 1.924, 24.528], [4.738, 9.035, 19.073], [3.133, 7.168, 24.103], [3.292, 4.058, 18.421], [4.386, 1.903, 18.443], [2.305, 7.163, 20.451], [1.439, 6.088, 16.641], [0.881, 7.094, 19.102], [0.706, 3.739, 18.711], [0.472, 5.424, 23.001], [7.67, 4.329, 14.882], [1.838, 8.922, 24.472], [6.524, 5.821, 18.422], [8.476, 8.903, 20.735], [8.384, 10.669, 24.104], [7.087, 1.924, 24.483], [9.956, 8.986, 19.334], [5.923, 8.835, 20.816], [4.278, 5.415, 24.523], [0.47, 8.923, 22.997], [5.719, 8.921, 23.004], [0.772, 10.782, 19.006], [6.062, 1.943, 20.972], [8.464, 5.382, 20.536], [8.476, 3.559, 18.588], [3.919, 7.119, 19.006], [0.77, 9.003, 20.875], [9.811, 2.15, 15.136], [0.262, 9.006, 17.275], [9.457, 5.371, 17.123], [1.087, 2.153, 10.198], [10.398, 7.286, 16.256], [3.221, 10.416, 18.47], [2.606, 2.066, 17.049], [5.149, 1.316, 16.658], [3.497, 7.513, 14.456], [5.342, 10.346, 15.415], [10.023, 9.395, 9.993], [8.748, 10.672, 18.937], [0.52, 0.733, 14.253], [7.299, 6.973, 16.237], [2.091, 4.145, 16.733], [6.817, 3.174, 12.572], [0.928, 8.057, 14.673], [7.579, 5.042, 16.926], [1.68, 10.784, 17.119], [0.742, 3.476, 15.327], [0.55, 5.056, 12.095], [6.757, 8.397, 18.559], [8.503, 1.982, 20.614], [3.282, 9.007, 20.585]]}, "run_times": ["melt and quench of 2 cells with the learned potential PET-MAD, 64 runs (168 atoms): 2,238 to 5,325 s each on 4 vCPUs (AMD EPYC, Intel Xeon).", "r²SCAN relaxation, 127 runs (168 atoms): 553 to 5,381 s each on 16 vCPUs (AMD EPYC, Intel Xeon).", "HSE06 single point, 4 runs (168 atoms): 785 to 1,457 s each on 16 vCPUs (AMD EPYC, Intel Xeon)."]}